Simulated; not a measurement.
{"formula": "GeTeSe", "space_group": "P2_1/m", "property": "Bader charges", "method": {"name": "r²SCAN+rVV10, with Bader's analysis of the density", "program": "our DFT code", "known_error": "In our tests on over 100 crystals, our DFT code's and VASP's mean charges of an element differed by 0.01 e in the median, and by about 0.3 e at most, in perchlorates, where our DFT code's match a calculation with all the electrons."}, "notes": ["A Bader charge is not an oxidation state: in a salt it's usually smaller, and in an alloy it also counts how the atoms share the space.", "Our own script averages the atoms' charges, and gives any maximum of the density on a bond between two like atoms of a non-metal or metalloid to those atoms.", "Electrons between the atoms, as in an electride, count as an atom's unless the density has a maximum there.", "The values leave out spin–orbit coupling.", "The remaining notes are on the crystal's structure and ground state.", "The ground state's two gaps alone don't show whether spin–orbit coupling has inverted the bands."], "caution": "The crystal's structure or ground state is in some doubt; see the notes after the results.", "values": {"mean_charges_e": {"Ge": 0.63, "Te": -0.05, "Se": -0.58}, "mean_basin_volumes_Å3": {"Ge": 18.1, "Te": 33.0, "Se": 29.6}}, "structure": {"cell": {"a": 6.132, "b": 3.897, "c": 6.969, "beta": 104.24}, "sites": [["Ge", "2e", 0.0153, 0.25, 0.209], ["Te", "2e", 0.6765, 0.25, 0.5243], ["Se", "2e", 0.2391, 0.25, 0.9495]], "relaxed_in": "r²SCAN+rVV10", "starting_structure": "a calculated one from the Alexandria database"}, "ground_state": {"method": "r²SCAN+rVV10", "program": "our DFT code", "energy_above_hull_meV_per_atom": 76, "magnetic_order": "none"}, "notes_on_the_results": {"notes": ["The remaining notes are on the crystal's structure and ground state.", "The ground state's bands, in r²SCAN+rVV10, touch or overlap only slightly, and that functional can close a real gap."]}, "run_times": {"this_property": ["Our DFT code, r²SCAN+rVV10 single point with Bader charges (6 atoms, 240 k-points): 20 s on 4 vCPUs (AMD EPYC)."]}}